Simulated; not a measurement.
{"formula": "MnCuAu6", "space_group": "C2/m", "property": "altermagnetism and spin splitting", "method": {"name": "r²SCAN", "program": "dft", "known_error": "Its classing of a given order agreed with a second analysis for all 137 antiferromagnets in our tests, so it is as sure as the calculated order and structure."}, "notes": ["The values leave out spin–orbit coupling.", "The remaining notes are on the crystal's structure and ground state.", "r²SCAN can give a metal moments that are too large, or that the real one lacks, and can choose the wrong order."], "values": {"is_altermagnet": false, "largest_spin_moment_within_a_sphere_μB": 4.32}, "structure": {"cell": {"a": 9.154, "b": 4.008, "c": 8.041, "beta": 116.17}, "sites": [["Mn", "2a", 0, 0, 0], ["Cu", "2c", 0, 0, 0.5], ["Au", "4i", 0.2492, 0, 0.3761], ["Au", "4i", 0.2511, 0, 0.8739], ["Au", "4i", 0.4994, 0, 0.2544]], "relaxed_in": "r²SCAN", "starting_structure": "a calculated one from the Alexandria database"}, "ground_state": {"method": "r²SCAN", "program": "dft", "energy_above_hull_meV_per_atom": 21, "magnetic_order": "antiferromagnetic"}, "notes_on_the_results": {"notes": ["In the calculated order, spins are parallel out to 5.00 Å, and opposed in half of the Mn–Mn pairs at 7.56 Å and in none at 8.02 Å. The real crystal's pattern can be another.", "It isn't an altermagnet, since a translation takes one spin's atoms to the other's, which makes the two spins' bands the same at every k-point. None of the orders that were searched is one."]}}